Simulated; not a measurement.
{"series": "Crystals in P-3m1 with 1+2 In and 2 X in the primitive cell: Hall coefficients", "what_changes": "the element X, and at times its site or the structure's type", "about": "These values are gathered from the members' own records, and the series may have further members that aren't given here. A pair of members is compared in the methods that have both. The methods disagree on it if two put it in opposite orders, each by more than any stated margin, and it's otherwise too close to tell if one is within that margin. Signs are counted likewise. A percentage is null where the mean size is within the margin. Agreement between methods doesn't show that they're right.", "quantities": [{"quantity": "the mean weak-field Hall coefficient at 295 K, for equal mean free paths, in 1e-10 m³/C", "methods_and_checks": ["Plane-wave PAW DFT, on perfect crystals at zero pressure, some of which may really be disordered, or stable only at another pressure or temperature. The main method is r²SCAN. Every method takes the main one's 0 K lattice. The transport is semiclassical, and the scattering isn't calculated: all states are assumed to have equal paths. The mean is a third of the Hall tensor's trace, and is negative for electrons. Our Hall coefficients missed their lab check, which was fixed beforehand for equal paths. In 15 nonmagnetic compounds at room temperature, two of them silicides and none an aluminide, the main method's differed from the measured ones by a median 59%, with one sign wrong, and 5 of 14 elements' signs were wrong too. For equal times the compounds' differed by 57%, with no sign wrong. With the phonons' own scattering they differed by 39%, with no sign wrong, in the 14 that gave a value. Most of the measurements are of films or were read off figures, and three doubtful ones were left out. Other studies of three of our worst misses, which we looked for only afterwards, differ from those used by up to tenfold and lie nearer to ours, so these figures may overstate our errors up to twofold."], "members": [{"member": "Ni2In3 (P-3m1)", "note": "In HSE06 the program warned of a possible lower state, with a gap or unpaired spins, though true metals can get that warning too. None was searched for.", "r²SCAN": 2.22, "PBEsol": 2.1, "LAK": 2.54, "HSE06": 1.86, "r²SCAN with spin–orbit coupling": 2.22}, {"member": "Pd2In3 (P-3m1)", "r²SCAN": 2.44, "PBEsol": 2.42, "LAK": 2.46, "HSE06": 2.28, "r²SCAN with spin–orbit coupling": 2.46}, {"member": "Pt2In3 (P-3m1)", "r²SCAN": 4.69, "PBEsol": 4.43, "LAK": 5.51, "HSE06": 4.27, "r²SCAN with spin–orbit coupling": 5.29}], "agreement": {"margin": 0.05, "all methods": {"on_each_member's_sign": {"agree": 3, "disagree": 0}, "on_each_pair's_order": {"agree": 2, "disagree": 1}}, "PBEsol against r²SCAN": {"on_each_member's_sign": {"agree": 3, "disagree": 0}, "on_each_pair's_order": {"agree": 3, "disagree": 0}, "mean_difference": -0.133, "mean_absolute_difference_as_percent_of_the_mean_size": 4.3, "mean_absolute_difference_in_changes_between_members_as_percent_of_their_mean_size": 9.7}, "LAK against r²SCAN": {"on_each_member's_sign": {"agree": 3, "disagree": 0}, "on_each_pair's_order": {"agree": 2, "disagree": 1}, "mean_difference": 0.387, "mean_absolute_difference_as_percent_of_the_mean_size": 12.4, "mean_absolute_difference_in_changes_between_members_as_percent_of_their_mean_size": 32.4}, "HSE06 against r²SCAN": {"on_each_member's_sign": {"agree": 3, "disagree": 0}, "on_each_pair's_order": {"agree": 3, "disagree": 0}, "mean_difference": -0.313, "mean_absolute_difference_as_percent_of_the_mean_size": 10.1, "mean_absolute_difference_in_changes_between_members_as_percent_of_their_mean_size": 10.5}, "r²SCAN with spin–orbit coupling against r²SCAN": {"on_each_member's_sign": {"agree": 3, "disagree": 0}, "on_each_pair's_order": {"agree": 3, "disagree": 0}, "mean_difference": 0.207, "mean_absolute_difference_as_percent_of_the_mean_size": 6.6, "mean_absolute_difference_in_changes_between_members_as_percent_of_their_mean_size": 24.3}}}, {"quantity": "the mean weak-field Hall coefficient at 295 K, for equal relaxation times, in 1e-10 m³/C", "methods_and_checks": ["Plane-wave PAW DFT, on perfect crystals at zero pressure, some of which may really be disordered, or stable only at another pressure or temperature. The main method is r²SCAN. Every method takes the main one's 0 K lattice. The transport is semiclassical, and the scattering isn't calculated: all states are assumed to have equal times. The mean is a third of the Hall tensor's trace, and is negative for electrons. Our Hall coefficients missed their lab check, which was fixed beforehand for equal paths. In 15 nonmagnetic compounds at room temperature, two of them silicides and none an aluminide, the main method's differed from the measured ones by a median 59%, with one sign wrong, and 5 of 14 elements' signs were wrong too. For equal times the compounds' differed by 57%, with no sign wrong. With the phonons' own scattering they differed by 39%, with no sign wrong, in the 14 that gave a value. Most of the measurements are of films or were read off figures, and three doubtful ones were left out. Other studies of three of our worst misses, which we looked for only afterwards, differ from those used by up to tenfold and lie nearer to ours, so these figures may overstate our errors up to twofold."], "members": [{"member": "Ni2In3 (P-3m1)", "note": "In HSE06 the program warned of a possible lower state, with a gap or unpaired spins, though true metals can get that warning too. None was searched for.", "r²SCAN": 3.33, "PBEsol": 3.19, "LAK": 3.68, "HSE06": 2.43, "r²SCAN with spin–orbit coupling": 3.4}, {"member": "Pd2In3 (P-3m1)", "r²SCAN": 2.86, "PBEsol": 2.86, "LAK": 2.95, "HSE06": 2.51, "r²SCAN with spin–orbit coupling": 2.9}, {"member": "Pt2In3 (P-3m1)", "r²SCAN": 5.1, "PBEsol": 5.25, "LAK": 5.32, "HSE06": 4.83, "r²SCAN with spin–orbit coupling": 5.36}], "agreement": {"margin": 0.05, "all methods": {"on_each_member's_sign": {"agree": 3, "disagree": 0}, "on_each_pair's_order": {"agree": 2, "disagree": 1}}, "PBEsol against r²SCAN": {"on_each_member's_sign": {"agree": 3, "disagree": 0}, "on_each_pair's_order": {"agree": 3, "disagree": 0}, "mean_difference": 0.00333, "mean_absolute_difference_as_percent_of_the_mean_size": 2.6, "mean_absolute_difference_in_changes_between_members_as_percent_of_their_mean_size": 12.9}, "LAK against r²SCAN": {"on_each_member's_sign": {"agree": 3, "disagree": 0}, "on_each_pair's_order": {"agree": 3, "disagree": 0}, "mean_difference": 0.22, "mean_absolute_difference_as_percent_of_the_mean_size": 5.8, "mean_absolute_difference_in_changes_between_members_as_percent_of_their_mean_size": 11.6}, "HSE06 against r²SCAN": {"on_each_member's_sign": {"agree": 3, "disagree": 0}, "on_each_pair's_order": {"agree": 2, "disagree": 1}, "mean_difference": -0.507, "mean_absolute_difference_as_percent_of_the_mean_size": 13.5, "mean_absolute_difference_in_changes_between_members_as_percent_of_their_mean_size": 28.1}, "r²SCAN with spin–orbit coupling against r²SCAN": {"on_each_member's_sign": {"agree": 3, "disagree": 0}, "on_each_pair's_order": {"agree": 3, "disagree": 0}, "mean_difference": 0.123, "mean_absolute_difference_as_percent_of_the_mean_size": 3.3, "mean_absolute_difference_in_changes_between_members_as_percent_of_their_mean_size": 9.8}}}, {"quantity": "the mean weak-field Hall coefficient at 295 K, for the phonons' own scattering, in 1e-10 m³/C", "methods_and_checks": ["Plane-wave PAW DFT, on perfect crystals at zero pressure, some of which may really be disordered, or stable only at another pressure or temperature. The main method is r²SCAN. The linearised Boltzmann equation was solved at 295 K, at each functional's own 0 K lattice and without spin–orbit coupling, with harmonic phonons and their couplings from density-functional perturbation theory. It leaves out thermal expansion, anharmonicity, defects and all other scattering. The mean is a third of the Hall tensor's trace, and is negative for electrons. Our Hall coefficients missed their lab check, which was fixed beforehand for equal paths. In 15 nonmagnetic compounds at room temperature, two of them silicides and none an aluminide, the main method's differed from the measured ones by a median 59%, with one sign wrong, and 5 of 14 elements' signs were wrong too. For equal times the compounds' differed by 57%, with no sign wrong. With the phonons' own scattering they differed by 39%, with no sign wrong, in the 14 that gave a value. Most of the measurements are of films or were read off figures, and three doubtful ones were left out. Other studies of three of our worst misses, which we looked for only afterwards, differ from those used by up to tenfold and lie nearer to ours, so these figures may overstate our errors up to twofold."], "members": [{"member": "Ni2In3 (P-3m1)", "note": "In HSE06 the program warned of a possible lower state, with a gap or unpaired spins, though true metals can get that warning too. None was searched for.", "r²SCAN": 2.69}, {"member": "Pd2In3 (P-3m1)", "r²SCAN": 2.45}, {"member": "Pt2In3 (P-3m1)", "r²SCAN": 5.52}]}, {"quantity": "the transverse magnetoresistance at 295 K, in 10 T and for a path of 10 nm, in %", "methods_and_checks": ["Plane-wave PAW DFT, on perfect crystals at zero pressure, some of which may really be disordered, or stable only at another pressure or temperature. The main method is r²SCAN. Every method takes the main one's 0 K lattice. The transport is semiclassical, and the scattering isn't calculated: all states are assumed to have equal paths. It's a mean over three axes at right angles, and has no lab check."], "members": [{"member": "Ni2In3 (P-3m1)", "note": "In HSE06 the program warned of a possible lower state, with a gap or unpaired spins, though true metals can get that warning too. None was searched for.", "r²SCAN": 0.95, "PBEsol": 0.96, "LAK": 0.97, "HSE06": 0.98, "r²SCAN with spin–orbit coupling": 0.88}, {"member": "Pd2In3 (P-3m1)", "r²SCAN": 1.0, "PBEsol": 1.1, "LAK": 1.0, "HSE06": 1.0, "r²SCAN with spin–orbit coupling": 1.0}, {"member": "Pt2In3 (P-3m1)", "r²SCAN": 0.98, "PBEsol": 1.0, "LAK": 0.87, "HSE06": 1.0, "r²SCAN with spin–orbit coupling": 0.73}], "agreement": {"margin": 0.01, "all methods": {"on_each_member's_sign": {"agree": 3, "disagree": 0}, "on_each_pair's_order": {"agree": 1, "disagree": 1, "too_close_to_tell": 1}}, "PBEsol against r²SCAN": {"on_each_member's_sign": {"agree": 3, "disagree": 0}, "on_each_pair's_order": {"agree": 3, "disagree": 0}, "mean_difference": 0.0433, "mean_absolute_difference_as_percent_of_the_mean_size": 4.4, "mean_absolute_difference_in_changes_between_members_as_percent_of_their_mean_size": 180.0}, "LAK against r²SCAN": {"on_each_member's_sign": {"agree": 3, "disagree": 0}, "on_each_pair's_order": {"agree": 2, "disagree": 1}, "mean_difference": -0.03, "mean_absolute_difference_as_percent_of_the_mean_size": 4.4, "mean_absolute_difference_in_changes_between_members_as_percent_of_their_mean_size": 260.0}, "HSE06 against r²SCAN": {"on_each_member's_sign": {"agree": 3, "disagree": 0}, "on_each_pair's_order": {"agree": 2, "disagree": 0, "too_close_to_tell": 1}, "mean_difference": 0.0167, "mean_absolute_difference_as_percent_of_the_mean_size": 1.7, "mean_absolute_difference_in_changes_between_members_as_percent_of_their_mean_size": 60.0}, "r²SCAN with spin–orbit coupling against r²SCAN": {"on_each_member's_sign": {"agree": 3, "disagree": 0}, "on_each_pair's_order": {"agree": 2, "disagree": 1}, "mean_difference": -0.107, "mean_absolute_difference_as_percent_of_the_mean_size": 10.9, "mean_absolute_difference_in_changes_between_members_as_percent_of_their_mean_size": 500.0}}}]}